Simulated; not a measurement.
{"material": "amorphous Si₀.₉Mg₀.₁O₁.₉ on GaN", "family": "amorphous insulators on GaN and silicon carbide", "design": {"channel": "GaN", "host": "Si", "guest": "Mg", "share": 0.1, "nitrogen": 0}, "what": "one periodic stack of amorphous Si₀.₉Mg₀.₁O₁.₉ and GaN(0001), with two interfaces", "formula": "Ga120Mg4H18N120O89Si38", "method": "Quenched from the melt with the learned potential PET-MAD, and partly relaxed in r²SCAN with the channel's inner planes held. The barriers use this stack's line-up, HSE06 edges for the channel, and dielectric-dependent PBE0 edges for the vibrating glass. The channel is two mirrored halves, whose backs are capped with hydrogen and face each other across a gap.", "check_against_measurements": {"summary": "Barriers for holes were compared with 18 photoemission values from three groups, mostly of simple oxides on GaN. A change of insulator within one group's values was 0.63 eV off, against 1.03 eV for predicting no change, but among the metal oxides alone it was hardly better than predicting no change. Barriers for electrons failed the same check (1.6 eV off, no better than no change), and oxynitrides, the interface's own dipole and the other properties are unchecked.", "properties": {"barrier for holes": {"bar": "missed, with an error in a change of 0.63 eV, where 0.5 was allowed and predicting no change gives 1.03", "least_change_taken_as_resolved": "0.65 eV"}}, "failed": {"barrier for electrons": "an error in a change of 1.63 eV, against a bar of 0.50 and 1.60 for predicting no change"}}, "known_limit": "Against 12 measured cases on GaN and SiC, ten of this method's conduction edges were within about 0.8 eV, as often high as low. MgO's was about 3 eV too low, and that of an oxide of Al and Ti 1.5 eV too high. So a change in the barrier for electrons between insulators was no better than predicting none.", "caveats": ["By our own rule, a cell is partly crystallised if its cations' strongest Bragg peak is over half a perfect crystal's. Glassy ones have 0.15 to 0.4 of it, and some lie between.", "The hybrid's gaps of these glasses can miss those of real films by about 2 eV either way. Silica's is 9.9 eV against a measured 8.9 (Afanas'ev and Stesmans, 2000), and MgO's barriers on GaN are 2.3 eV for holes and 0.1 for electrons, against a measured 1.2 and 2.8 (Supardan and colleagues, 2019)."], "against_photoemission": "This very pair wasn't compared. In the check's SiO₂ on GaN, the barrier for holes is within 0.1 eV of the median of 2 series of measurements (whose values span 1.2 eV). This design may miss by another amount.", "quench_ps": 13.8, "partly_crystallised": false, "strongest_bragg_peak_of_the_cations": 0.227, "barriers_ev": {"electrons": 3.759, "holes": 1.955}, "r2scan_gap_at_one_k_point_ev": 1.613, "largest_force_left_ev_angstrom": 0.108, "structure_from_learned_potential": {"lattice_angstrom": [[9.567, 5.524, 0.0], [-9.567, 5.524, 0.0], [0.0, 0.0, 47.156]], "sites_fractional": [["Ga", 0.9876, 0.4778, 0.5978], ["Ga", 0.1604, 0.8334, 0.5918], ["Ga", 0.9962, 0.0006, 0.5912], ["Ga", 0.1561, 0.3232, 0.5946], ["Ga", 0.3062, 0.6504, 0.5924], ["Ga", 0.3294, 0.17, 0.598], ["Ga", 0.5025, 0.5059, 0.597], ["Ga", 0.6665, 0.8496, 0.5935], ["Ga", 0.4833, 0.9896, 0.5957], ["Ga", 0.6759, 0.3234, 0.6009], ["Ga", 0.8298, 0.6668, 0.5935], ["Ga", 0.8287, 0.1743, 0.597], ["N", 0.1514, 0.6665, 0.5793], ["N", 0.325, 0.0032, 0.5815], ["N", 0.1666, 0.1637, 0.5803], ["N", 0.3298, 0.4935, 0.5832], ["N", 0.4836, 0.8216, 0.5825], ["N", 0.5017, 0.336, 0.585], ["N", 0.6654, 0.676, 0.5826], ["N", 0.8365, 0.0087, 0.5797], ["N", 0.6501, 0.1524, 0.5821], ["N", 0.8277, 0.4997, 0.5829], ["N", 0.9941, 0.8327, 0.5804], ["N", 0.0016, 0.3298, 0.579], ["Ga", 0.1637, 0.6658, 0.539], ["Ga", 0.3331, 0.0018, 0.54], ["Ga", 0.168, 0.1671, 0.5395], ["Ga", 0.3331, 0.498, 0.5405], ["Ga", 0.4976, 0.8324, 0.5402], ["Ga", 0.5011, 0.3332, 0.5422], ["Ga", 0.6662, 0.6676, 0.5403], ["Ga", 0.8342, 0.0026, 0.5391], ["Ga", 0.665, 0.1658, 0.541], ["Ga", 0.8327, 0.4984, 0.5412], ["Ga", 0.9992, 0.8329, 0.5389], ["Ga", 0.0, 0.3331, 0.5393], ["N", 0.0, 0.5, 0.5263], ["N", 0.1667, 0.8333, 0.5263], ["N", 0.0, 0.0, 0.5263], ["N", 0.1667, 0.3333, 0.5263], ["N", 0.3333, 0.6667, 0.5263], ["N", 0.3333, 0.1667, 0.5263], ["N", 0.5, 0.5, 0.5263], ["N", 0.6667, 0.8333, 0.5263], ["N", 0.5, 0.0, 0.5263], ["N", 0.6667, 0.3333, 0.5263], ["N", 0.8333, 0.6667, 0.5263], ["N", 0.8333, 0.1667, 0.5263], ["Ga", 0.0, 0.5, 0.4848], ["Ga", 0.1667, 0.8333, 0.4848], ["Ga", 0.0, 0.0, 0.4848], ["Ga", 0.1667, 0.3333, 0.4848], ["Ga", 0.3333, 0.6667, 0.4848], ["Ga", 0.3333, 0.1667, 0.4848], ["Ga", 0.5, 0.5, 0.4848], ["Ga", 0.6667, 0.8333, 0.4848], ["Ga", 0.5, 0.0, 0.4848], ["Ga", 0.6667, 0.3333, 0.4848], ["Ga", 0.8333, 0.6667, 0.4848], ["Ga", 0.8333, 0.1667, 0.4848], ["N", 0.1667, 0.6667, 0.4713], ["N", 0.3333, 1.0, 0.4713], ["N", 0.1667, 0.1667, 0.4713], ["N", 0.3333, 0.5, 0.4713], ["N", 0.5, 0.8333, 0.4713], ["N", 0.5, 0.3333, 0.4713], ["N", 0.6667, 0.6667, 0.4713], ["N", 0.8333, 1.0, 0.4713], ["N", 0.6667, 0.1667, 0.4713], ["N", 0.8333, 0.5, 0.4713], ["N", 0.0, 0.8333, 0.4713], ["N", 1.0, 0.3333, 0.4713], ["Ga", 0.1667, 0.6667, 0.4298], ["Ga", 0.3333, 1.0, 0.4298], ["Ga", 0.1667, 0.1667, 0.4298], ["Ga", 0.3333, 0.5, 0.4298], ["Ga", 0.5, 0.8333, 0.4298], ["Ga", 0.5, 0.3333, 0.4298], ["Ga", 0.6667, 0.6667, 0.4298], ["Ga", 0.8333, 1.0, 0.4298], ["Ga", 0.6667, 0.1667, 0.4298], ["Ga", 0.8333, 0.5, 0.4298], ["Ga", 0.0, 0.8333, 0.4298], ["Ga", 1.0, 0.3333, 0.4298], ["N", 0.0, 0.5, 0.4162], ["N", 0.1667, 0.8333, 0.4162], ["N", 0.0, 0.0, 0.4162], ["N", 0.1667, 0.3333, 0.4162], ["N", 0.3333, 0.6667, 0.4162], ["N", 0.3333, 0.1667, 0.4162], ["N", 0.5, 0.5, 0.4162], ["N", 0.6667, 0.8333, 0.4162], ["N", 0.5, 0.0, 0.4162], ["N", 0.6667, 0.3333, 0.4162], ["N", 0.8333, 0.6667, 0.4162], ["N", 0.8333, 0.1667, 0.4162], ["Ga", 0.0, 0.5, 0.3747], ["Ga", 0.1667, 0.8333, 0.3747], ["Ga", 0.0, 0.0, 0.3747], ["Ga", 0.1667, 0.3333, 0.3747], ["Ga", 0.3333, 0.6667, 0.3747], ["Ga", 0.3333, 0.1667, 0.3747], ["Ga", 0.5, 0.5, 0.3747], ["Ga", 0.6667, 0.8333, 0.3747], ["Ga", 0.5, 0.0, 0.3747], ["Ga", 0.6667, 0.3333, 0.3747], ["Ga", 0.8333, 0.6667, 0.3747], ["Ga", 0.8333, 0.1667, 0.3747], ["N", 0.1667, 0.6667, 0.3611], ["N", 0.3333, 1.0, 0.3611], ["N", 0.1667, 0.1667, 0.3611], ["N", 0.3333, 0.5, 0.3611], ["N", 0.5, 0.8333, 0.3611], ["N", 0.5, 0.3333, 0.3611], ["N", 0.6667, 0.6667, 0.3611], ["N", 0.8333, 1.0, 0.3611], ["N", 0.6667, 0.1667, 0.3611], ["N", 0.8333, 0.5, 0.3611], ["N", 0.0, 0.8333, 0.3611], ["N", 1.0, 0.3333, 0.3611], ["H", 0.3333, 1.0, 0.3395], ["H", 0.1667, 0.1667, 0.3395], ["H", 0.3333, 0.5, 0.3395], ["H", 0.5, 0.8333, 0.3395], ["H", 0.6667, 0.6667, 0.3395], ["H", 0.6667, 0.1667, 0.3395], ["H", 0.8333, 0.5, 0.3395], ["H", 0.0, 0.8333, 0.3395], ["H", 1.0, 0.3333, 0.3395], ["Ga", 0.0025, 0.4983, 0.9996], ["Ga", 0.1625, 0.8334, 0.9985], ["Ga", 0.9996, 0.9954, 0.0027], ["Ga", 0.1652, 0.3229, 0.9995], ["Ga", 0.3366, 0.6692, 0.0069], ["Ga", 0.3305, 0.1785, 0.0013], ["Ga", 0.5023, 0.5007, 0.9979], ["Ga", 0.6686, 0.8351, 0.0028], ["Ga", 0.5026, 0.9986, 0.0001], ["Ga", 0.669, 0.3353, 0.9968], ["Ga", 0.8334, 0.6676, 0.0032], ["Ga", 0.8544, 0.1712, 0.9988], ["N", 0.1685, 0.6692, 0.013], ["N", 0.3327, 0.0047, 0.0107], ["N", 0.1626, 0.1625, 0.0164], ["N", 0.3337, 0.4997, 0.0125], ["N", 0.5019, 0.8339, 0.0161], ["N", 0.5053, 0.336, 0.0131], ["N", 0.6662, 0.6652, 0.0153], ["N", 0.8352, 0.0012, 0.0149], ["N", 0.6767, 0.1691, 0.01], ["N", 0.8348, 0.4992, 0.0126], ["N", 0.0008, 0.8301, 0.0154], ["N", 0.0086, 0.3388, 0.0149], ["Ga", 0.165, 0.6667, 0.0553], ["Ga", 0.3326, 0.0006, 0.0541], ["Ga", 0.1662, 0.1665, 0.0564], ["Ga", 0.3335, 0.498, 0.0551], ["Ga", 0.5015, 0.8344, 0.0568], ["Ga", 0.5017, 0.3344, 0.0546], ["Ga", 0.6662, 0.666, 0.0557], ["Ga", 0.834, 0.001, 0.0557], ["Ga", 0.6693, 0.1681, 0.0536], ["Ga", 0.8331, 0.499, 0.0546], ["Ga", 0.0003, 0.8332, 0.056], ["Ga", 0.0013, 0.3337, 0.0553], ["N", 0.0, 0.5, 0.0686], ["N", 0.1667, 0.8333, 0.0686], ["N", 0.0, 0.0, 0.0686], ["N", 0.1667, 0.3333, 0.0686], ["N", 0.3333, 0.6667, 0.0686], ["N", 0.3333, 0.1667, 0.0686], ["N", 0.5, 0.5, 0.0686], ["N", 0.6667, 0.8333, 0.0686], ["N", 0.5, 0.0, 0.0686], ["N", 0.6667, 0.3333, 0.0686], ["N", 0.8333, 0.6667, 0.0686], ["N", 0.8333, 0.1667, 0.0686], ["Ga", 0.0, 0.5, 0.1102], ["Ga", 0.1667, 0.8333, 0.1102], ["Ga", 0.0, 0.0, 0.1102], ["Ga", 0.1667, 0.3333, 0.1102], ["Ga", 0.3333, 0.6667, 0.1102], ["Ga", 0.3333, 0.1667, 0.1102], ["Ga", 0.5, 0.5, 0.1102], ["Ga", 0.6667, 0.8333, 0.1102], ["Ga", 0.5, 0.0, 0.1102], ["Ga", 0.6667, 0.3333, 0.1102], ["Ga", 0.8333, 0.6667, 0.1102], ["Ga", 0.8333, 0.1667, 0.1102], ["N", 0.1667, 0.6667, 0.1237], ["N", 0.3333, 1.0, 0.1237], ["N", 0.1667, 0.1667, 0.1237], ["N", 0.3333, 0.5, 0.1237], ["N", 0.5, 0.8333, 0.1237], ["N", 0.5, 0.3333, 0.1237], ["N", 0.6667, 0.6667, 0.1237], ["N", 0.8333, 1.0, 0.1237], ["N", 0.6667, 0.1667, 0.1237], ["N", 0.8333, 0.5, 0.1237], ["N", 0.0, 0.8333, 0.1237], ["N", 1.0, 0.3333, 0.1237], ["Ga", 0.1667, 0.6667, 0.1652], ["Ga", 0.3333, 1.0, 0.1652], ["Ga", 0.1667, 0.1667, 0.1652], ["Ga", 0.3333, 0.5, 0.1652], ["Ga", 0.5, 0.8333, 0.1652], ["Ga", 0.5, 0.3333, 0.1652], ["Ga", 0.6667, 0.6667, 0.1652], ["Ga", 0.8333, 1.0, 0.1652], ["Ga", 0.6667, 0.1667, 0.1652], ["Ga", 0.8333, 0.5, 0.1652], ["Ga", 0.0, 0.8333, 0.1652], ["Ga", 1.0, 0.3333, 0.1652], ["N", 0.0, 0.5, 0.1788], ["N", 0.1667, 0.8333, 0.1788], ["N", 0.0, 0.0, 0.1788], ["N", 0.1667, 0.3333, 0.1788], ["N", 0.3333, 0.6667, 0.1788], ["N", 0.3333, 0.1667, 0.1788], ["N", 0.5, 0.5, 0.1788], ["N", 0.6667, 0.8333, 0.1788], ["N", 0.5, 0.0, 0.1788], ["N", 0.6667, 0.3333, 0.1788], ["N", 0.8333, 0.6667, 0.1788], ["N", 0.8333, 0.1667, 0.1788], ["Ga", 0.0, 0.5, 0.2203], ["Ga", 0.1667, 0.8333, 0.2203], ["Ga", 0.0, 0.0, 0.2203], ["Ga", 0.1667, 0.3333, 0.2203], ["Ga", 0.3333, 0.6667, 0.2203], ["Ga", 0.3333, 0.1667, 0.2203], ["Ga", 0.5, 0.5, 0.2203], ["Ga", 0.6667, 0.8333, 0.2203], ["Ga", 0.5, 0.0, 0.2203], ["Ga", 0.6667, 0.3333, 0.2203], ["Ga", 0.8333, 0.6667, 0.2203], ["Ga", 0.8333, 0.1667, 0.2203], ["N", 0.1667, 0.6667, 0.2339], ["N", 0.3333, 1.0, 0.2339], ["N", 0.1667, 0.1667, 0.2339], ["N", 0.3333, 0.5, 0.2339], ["N", 0.5, 0.8333, 0.2339], ["N", 0.5, 0.3333, 0.2339], ["N", 0.6667, 0.6667, 0.2339], ["N", 0.8333, 1.0, 0.2339], ["N", 0.6667, 0.1667, 0.2339], ["N", 0.8333, 0.5, 0.2339], ["N", 0.0, 0.8333, 0.2339], ["N", 1.0, 0.3333, 0.2339], ["H", 0.3333, 1.0, 0.2555], ["H", 0.1667, 0.1667, 0.2555], ["H", 0.3333, 0.5, 0.2555], ["H", 0.5, 0.8333, 0.2555], ["H", 0.6667, 0.6667, 0.2555], ["H", 0.6667, 0.1667, 0.2555], ["H", 0.8333, 0.5, 0.2555], ["H", 0.0, 0.8333, 0.2555], ["H", 1.0, 0.3333, 0.2555], ["O", 0.6327, 0.0769, 0.666], ["O", 0.7187, 0.8258, 0.7781], ["O", 0.5827, 0.6134, 0.7452], ["O", 0.4858, 0.9251, 0.9652], ["Si", 0.979, 0.4743, 0.9297], ["O", 0.9829, 0.8264, 0.6818], ["O", 0.4534, 0.1166, 0.9411], ["O", 0.2941, 0.4936, 0.8311], ["O", 0.9122, 0.0738, 0.7269], ["O", 0.1939, 0.4043, 0.8823], ["O", 0.5563, 0.8902, 0.8659], ["Si", 0.6283, 0.1281, 0.7931], ["Si", 0.2096, 0.5353, 0.8081], ["O", 0.4127, 0.8954, 0.9121], ["Si", 0.4005, 0.0671, 0.7074], ["O", 0.0783, 0.124, 0.6796], ["Mg", 0.597, 0.4645, 0.8491], ["Si", 0.9202, 0.3811, 0.6893], ["O", 0.5708, 0.3669, 0.8161], ["Si", 0.5524, 0.2805, 0.9319], ["O", 0.6252, 0.8633, 0.729], ["Si", 0.4855, 0.6191, 0.6613], ["O", 0.7604, 0.6299, 0.8544], ["O", 0.972, 0.6922, 0.731], ["Si", 0.3106, 0.3318, 0.9385], ["O", 0.2687, 0.7371, 0.6658], ["O", 0.6407, 0.0324, 0.7687], ["O", 0.0544, 0.4984, 0.673], ["O", 0.3343, 0.1289, 0.8242], ["O", 0.9458, 0.0618, 0.7838], ["O", 0.5322, 0.577, 0.6901], ["O", 0.8533, 0.6862, 0.6341], ["O", 0.0884, 0.2461, 0.6305], ["O", 0.9724, 0.287, 0.7613], ["O", 0.3101, 0.3095, 0.9732], ["O", 0.2276, 0.6839, 0.8118], ["O", 0.3198, 0.1073, 0.7308], ["Si", 0.6891, 0.7061, 0.9506], ["Si", 0.2555, 0.5269, 0.9056], ["O", 0.0003, 0.8398, 0.9161], ["O", 0.1578, 0.2082, 0.8452], ["Si", 0.2988, 0.6344, 0.7514], ["O", 0.7632, 0.9869, 0.8269], ["O", 0.7698, 0.5815, 0.6924], ["Mg", 0.194, 0.8052, 0.8313], ["O", 0.2612, 0.0774, 0.8792], ["O", 0.8809, 0.8882, 0.8723], ["O", 0.5174, 0.2036, 0.6906], ["O", 0.5446, 0.5562, 0.6367], ["Si", 0.2836, 0.1722, 0.853], ["Si", 0.8876, 0.7799, 0.8483], ["O", 0.3099, 0.4758, 0.9327], ["O", 0.5589, 0.5632, 0.9612], ["O", 0.397, 0.367, 0.7243], ["O", 0.9815, 0.4457, 0.9628], ["Si", 0.408, 0.8177, 0.8825], ["Si", 0.5361, 0.923, 0.745], ["Si", 0.985, 0.8237, 0.6479], ["Si", 0.2528, 0.3723, 0.8538], ["Si", 0.665, 0.0223, 0.8469], ["Mg", 0.1605, 0.8841, 0.8857], ["Si", 0.9331, 0.3653, 0.7856], ["O", 0.41, 0.9541, 0.6324], ["O", 0.0415, 0.9953, 0.9653], ["O", 0.6961, 0.8404, 0.9649], ["Mg", 0.6875, 0.5071, 0.6573], ["O", 0.2928, 0.9666, 0.683], ["O", 0.0418, 0.7986, 0.852], ["O", 0.7757, 0.3531, 0.6758], ["O", 0.1649, 0.6406, 0.741], ["Si", 0.1981, 0.576, 0.6564], ["O", 0.1355, 0.8356, 0.6365], ["O", 0.2805, 0.8191, 0.8673], ["O", 0.2678, 0.525, 0.7769], ["O", 0.002, 0.972, 0.6339], ["O", 0.5979, 0.2996, 0.639], ["Si", 0.6938, 0.7802, 0.7449], ["Si", 0.8269, 0.9319, 0.8016], ["Si", 0.9945, 0.1558, 0.7553], ["O", 0.3657, 0.2752, 0.7769], ["O", 0.7275, 0.7383, 0.9173], ["Si", 0.3095, 0.2359, 0.7449], ["O", 0.5473, 0.7874, 0.6603], ["Si", 0.4647, 0.532, 0.7214], ["O", 0.8361, 0.701, 0.9624], ["O", 0.3821, 0.6648, 0.8918], ["O", 0.9224, 0.5837, 0.9256], ["O", 0.1523, 0.2035, 0.7474], ["Si", 0.8719, 0.8728, 0.9056], ["O", 0.4116, 0.7914, 0.7613], ["O", 0.7988, 0.9749, 0.6766], ["O", 0.9812, 0.1929, 0.9681], ["O", 0.5765, 0.0567, 0.8242], ["O", 0.3918, 0.3508, 0.8604], ["O", 0.8258, 0.8046, 0.7264], ["Si", 0.4488, 0.2395, 0.8004], ["O", 0.7033, 0.9753, 0.6244], ["Si", 0.1242, 0.1393, 0.6463], ["O", 0.8903, 0.3331, 0.9112], ["Si", 0.6668, 0.9534, 0.6577], ["O", 0.445, 0.3355, 0.9245], ["Si", 0.9307, 0.1005, 0.6931], ["O", 0.8906, 0.8483, 0.8176], ["O", 0.6558, 0.3555, 0.9584], ["Si", 0.8803, 0.7184, 0.7074], ["O", 0.6691, 0.0913, 0.9248], ["O", 0.8426, 0.3235, 0.6204], ["O", 0.5056, 0.1532, 0.7821], ["O", 0.9265, 0.241, 0.6881], ["O", 0.4751, 0.9908, 0.7231], ["Si", 0.5072, 0.0044, 0.9358], ["Si", 0.9983, 0.5692, 0.7411], ["O", 0.7423, 0.1522, 0.8698], ["Si", 0.9741, 0.7288, 0.9422], ["O", 0.1609, 0.2044, 0.9284], ["Si", 0.737, 0.2147, 0.9007], ["O", 0.0459, 0.4102, 0.8111], ["O", 0.6366, 0.2867, 0.9025], ["O", 0.9243, 0.4345, 0.7209], ["O", 0.7797, 0.2632, 0.798], ["O", 0.2719, 0.1566, 0.6366], ["O", 0.165, 0.5519, 0.6229], ["O", 0.3166, 0.5332, 0.6613], ["O", 0.3494, 0.5805, 0.7244], ["O", 0.9408, 0.5053, 0.7725], ["Si", 0.2867, 0.8824, 0.6547], ["O", 0.9013, 0.0143, 0.9215], ["Si", 0.6282, 0.2225, 0.6658], ["Si", 0.0178, 0.1016, 0.9455], ["O", 0.1065, 0.7724, 0.9619], ["O", 0.136, 0.5571, 0.9168]]}, "structure_after_r2scan": {"lattice_angstrom": [[9.567, 5.524, 0.0], [-9.567, 5.524, 0.0], [0.0, 0.0, 47.156]], "sites_fractional": [["Ga", 0.9908, 0.4787, 0.5976], ["Ga", 0.1636, 0.8342, 0.5916], ["Ga", 0.9987, 0.001, 0.5912], ["Ga", 0.1591, 0.3239, 0.5945], ["Ga", 0.3095, 0.6507, 0.5926], ["Ga", 0.3322, 0.1707, 0.5976], ["Ga", 0.5056, 0.506, 0.5971], ["Ga", 0.6682, 0.8485, 0.5937], ["Ga", 0.4866, 0.9899, 0.5952], ["Ga", 0.679, 0.3227, 0.6007], ["Ga", 0.8328, 0.6672, 0.5936], ["Ga", 0.8333, 0.1758, 0.5964], ["N", 0.1541, 0.6665, 0.5795], ["N", 0.3279, 0.0038, 0.5813], ["N", 0.1684, 0.1637, 0.5801], ["N", 0.3329, 0.4938, 0.5831], ["N", 0.4861, 0.8216, 0.5823], ["N", 0.5043, 0.3364, 0.5848], ["N", 0.6682, 0.6761, 0.5827], ["N", 0.8384, 0.0087, 0.5799], ["N", 0.6538, 0.1522, 0.5819], ["N", 0.8299, 0.4999, 0.5828], ["N", 0.9969, 0.8334, 0.5803], ["N", 0.0055, 0.3315, 0.5787], ["Ga", 0.1638, 0.6658, 0.5391], ["Ga", 0.3333, 0.0021, 0.54], ["Ga", 0.1681, 0.1672, 0.5395], ["Ga", 0.3334, 0.498, 0.5405], ["Ga", 0.4978, 0.8323, 0.5402], ["Ga", 0.5013, 0.3335, 0.5423], ["Ga", 0.6665, 0.6677, 0.5404], ["Ga", 0.8345, 0.0028, 0.5393], ["Ga", 0.6652, 0.1658, 0.5408], ["Ga", 0.8328, 0.4985, 0.5412], ["Ga", 0.9994, 0.8329, 0.539], ["Ga", 0.0005, 0.3333, 0.5392], ["N", 0.0, 0.5, 0.5263], ["N", 0.1667, 0.8333, 0.5263], ["N", 0.0, 0.0, 0.5263], ["N", 0.1667, 0.3333, 0.5263], ["N", 0.3333, 0.6667, 0.5263], ["N", 0.3333, 0.1667, 0.5263], ["N", 0.5, 0.5, 0.5263], ["N", 0.6667, 0.8333, 0.5263], ["N", 0.5, 0.0, 0.5263], ["N", 0.6667, 0.3333, 0.5263], ["N", 0.8333, 0.6667, 0.5263], ["N", 0.8333, 0.1667, 0.5263], ["Ga", 0.0, 0.5, 0.4848], ["Ga", 0.1667, 0.8333, 0.4848], ["Ga", 0.0, 0.0, 0.4848], ["Ga", 0.1667, 0.3333, 0.4848], ["Ga", 0.3333, 0.6667, 0.4848], ["Ga", 0.3333, 0.1667, 0.4848], ["Ga", 0.5, 0.5, 0.4848], ["Ga", 0.6667, 0.8333, 0.4848], ["Ga", 0.5, 0.0, 0.4848], ["Ga", 0.6667, 0.3333, 0.4848], ["Ga", 0.8333, 0.6667, 0.4848], ["Ga", 0.8333, 0.1667, 0.4848], ["N", 0.1667, 0.6667, 0.4713], ["N", 0.3333, 1.0, 0.4713], ["N", 0.1667, 0.1667, 0.4713], ["N", 0.3333, 0.5, 0.4713], ["N", 0.5, 0.8333, 0.4713], ["N", 0.5, 0.3333, 0.4713], ["N", 0.6667, 0.6667, 0.4713], ["N", 0.8333, 1.0, 0.4713], ["N", 0.6667, 0.1667, 0.4713], ["N", 0.8333, 0.5, 0.4713], ["N", 0.0, 0.8333, 0.4713], ["N", 1.0, 0.3333, 0.4713], ["Ga", 0.1667, 0.6667, 0.4298], ["Ga", 0.3333, 1.0, 0.4298], ["Ga", 0.1667, 0.1667, 0.4298], ["Ga", 0.3333, 0.5, 0.4298], ["Ga", 0.5, 0.8333, 0.4298], ["Ga", 0.5, 0.3333, 0.4298], ["Ga", 0.6667, 0.6667, 0.4298], ["Ga", 0.8333, 1.0, 0.4298], ["Ga", 0.6667, 0.1667, 0.4298], ["Ga", 0.8333, 0.5, 0.4298], ["Ga", 0.0, 0.8333, 0.4298], ["Ga", 1.0, 0.3333, 0.4298], ["N", 0.0, 0.5, 0.4162], ["N", 0.1667, 0.8333, 0.4162], ["N", 0.0, 0.0, 0.4162], ["N", 0.1667, 0.3333, 0.4162], ["N", 0.3333, 0.6667, 0.4162], ["N", 0.3333, 0.1667, 0.4162], ["N", 0.5, 0.5, 0.4162], ["N", 0.6667, 0.8333, 0.4162], ["N", 0.5, 0.0, 0.4162], ["N", 0.6667, 0.3333, 0.4162], ["N", 0.8333, 0.6667, 0.4162], ["N", 0.8333, 0.1667, 0.4162], ["Ga", 0.0, 0.5, 0.3747], ["Ga", 0.1667, 0.8333, 0.3747], ["Ga", 0.0, 0.0, 0.3747], ["Ga", 0.1667, 0.3333, 0.3747], ["Ga", 0.3333, 0.6667, 0.3747], ["Ga", 0.3333, 0.1667, 0.3747], ["Ga", 0.5, 0.5, 0.3747], ["Ga", 0.6667, 0.8333, 0.3747], ["Ga", 0.5, 0.0, 0.3747], ["Ga", 0.6667, 0.3333, 0.3747], ["Ga", 0.8333, 0.6667, 0.3747], ["Ga", 0.8333, 0.1667, 0.3747], ["N", 0.1667, 0.6667, 0.3611], ["N", 0.3333, 1.0, 0.3611], ["N", 0.1667, 0.1667, 0.3611], ["N", 0.3333, 0.5, 0.3611], ["N", 0.5, 0.8333, 0.3611], ["N", 0.5, 0.3333, 0.3611], ["N", 0.6667, 0.6667, 0.3611], ["N", 0.8333, 1.0, 0.3611], ["N", 0.6667, 0.1667, 0.3611], ["N", 0.8333, 0.5, 0.3611], ["N", 0.0, 0.8333, 0.3611], ["N", 1.0, 0.3333, 0.3611], ["H", 0.3333, 1.0, 0.3395], ["H", 0.1667, 0.1667, 0.3395], ["H", 0.3333, 0.5, 0.3395], ["H", 0.5, 0.8333, 0.3395], ["H", 0.6667, 0.6667, 0.3395], ["H", 0.6667, 0.1667, 0.3395], ["H", 0.8333, 0.5, 0.3395], ["H", 0.0, 0.8333, 0.3395], ["H", 1.0, 0.3333, 0.3395], ["Ga", 0.0045, 0.4972, 0.9993], ["Ga", 0.1642, 0.8325, 0.9984], ["Ga", 0.002, 0.9951, 0.0021], ["Ga", 0.1647, 0.321, 0.9982], ["Ga", 0.3375, 0.6691, 0.0063], ["Ga", 0.332, 0.1789, 0.0009], ["Ga", 0.5026, 0.4993, 0.9972], ["Ga", 0.6696, 0.834, 0.0021], ["Ga", 0.5051, 0.9987, 0.0001], ["Ga", 0.6688, 0.332, 0.9969], ["Ga", 0.8345, 0.6668, 0.0028], ["Ga", 0.8559, 0.1703, 0.9985], ["N", 0.1693, 0.6685, 0.0132], ["N", 0.3346, 0.0045, 0.0105], ["N", 0.1644, 0.1629, 0.016], ["N", 0.3341, 0.4988, 0.012], ["N", 0.5035, 0.8329, 0.016], ["N", 0.5065, 0.3358, 0.0131], ["N", 0.6675, 0.6645, 0.0149], ["N", 0.8368, 0.0, 0.0145], ["N", 0.6783, 0.1682, 0.0107], ["N", 0.8359, 0.4979, 0.012], ["N", 0.002, 0.8295, 0.0151], ["N", 0.0092, 0.3374, 0.0147], ["Ga", 0.1653, 0.6667, 0.0552], ["Ga", 0.3328, 0.0008, 0.0539], ["Ga", 0.1662, 0.1666, 0.0561], ["Ga", 0.3333, 0.4978, 0.0547], ["Ga", 0.5016, 0.8341, 0.0566], ["Ga", 0.5017, 0.3344, 0.0545], ["Ga", 0.6663, 0.666, 0.0554], ["Ga", 0.8341, 0.0009, 0.0553], ["Ga", 0.6696, 0.168, 0.0536], ["Ga", 0.8331, 0.4989, 0.0543], ["Ga", 0.0003, 0.8332, 0.0557], ["Ga", 0.0013, 0.3335, 0.0551], ["N", 0.0, 0.5, 0.0686], ["N", 0.1667, 0.8333, 0.0686], ["N", 0.0, 0.0, 0.0686], ["N", 0.1667, 0.3333, 0.0686], ["N", 0.3333, 0.6667, 0.0686], ["N", 0.3333, 0.1667, 0.0686], ["N", 0.5, 0.5, 0.0686], ["N", 0.6667, 0.8333, 0.0686], ["N", 0.5, 0.0, 0.0686], ["N", 0.6667, 0.3333, 0.0686], ["N", 0.8333, 0.6667, 0.0686], ["N", 0.8333, 0.1667, 0.0686], ["Ga", 0.0, 0.5, 0.1102], ["Ga", 0.1667, 0.8333, 0.1102], ["Ga", 0.0, 0.0, 0.1102], ["Ga", 0.1667, 0.3333, 0.1102], ["Ga", 0.3333, 0.6667, 0.1102], ["Ga", 0.3333, 0.1667, 0.1102], ["Ga", 0.5, 0.5, 0.1102], ["Ga", 0.6667, 0.8333, 0.1102], ["Ga", 0.5, 0.0, 0.1102], ["Ga", 0.6667, 0.3333, 0.1102], ["Ga", 0.8333, 0.6667, 0.1102], ["Ga", 0.8333, 0.1667, 0.1102], ["N", 0.1667, 0.6667, 0.1237], ["N", 0.3333, 1.0, 0.1237], ["N", 0.1667, 0.1667, 0.1237], ["N", 0.3333, 0.5, 0.1237], ["N", 0.5, 0.8333, 0.1237], ["N", 0.5, 0.3333, 0.1237], ["N", 0.6667, 0.6667, 0.1237], ["N", 0.8333, 1.0, 0.1237], ["N", 0.6667, 0.1667, 0.1237], ["N", 0.8333, 0.5, 0.1237], ["N", 0.0, 0.8333, 0.1237], ["N", 1.0, 0.3333, 0.1237], ["Ga", 0.1667, 0.6667, 0.1652], ["Ga", 0.3333, 1.0, 0.1652], ["Ga", 0.1667, 0.1667, 0.1652], ["Ga", 0.3333, 0.5, 0.1652], ["Ga", 0.5, 0.8333, 0.1652], ["Ga", 0.5, 0.3333, 0.1652], ["Ga", 0.6667, 0.6667, 0.1652], ["Ga", 0.8333, 1.0, 0.1652], ["Ga", 0.6667, 0.1667, 0.1652], ["Ga", 0.8333, 0.5, 0.1652], ["Ga", 0.0, 0.8333, 0.1652], ["Ga", 1.0, 0.3333, 0.1652], ["N", 0.0, 0.5, 0.1788], ["N", 0.1667, 0.8333, 0.1788], ["N", 0.0, 0.0, 0.1788], ["N", 0.1667, 0.3333, 0.1788], ["N", 0.3333, 0.6667, 0.1788], ["N", 0.3333, 0.1667, 0.1788], ["N", 0.5, 0.5, 0.1788], ["N", 0.6667, 0.8333, 0.1788], ["N", 0.5, 0.0, 0.1788], ["N", 0.6667, 0.3333, 0.1788], ["N", 0.8333, 0.6667, 0.1788], ["N", 0.8333, 0.1667, 0.1788], ["Ga", 0.0, 0.5, 0.2203], ["Ga", 0.1667, 0.8333, 0.2203], ["Ga", 0.0, 0.0, 0.2203], ["Ga", 0.1667, 0.3333, 0.2203], ["Ga", 0.3333, 0.6667, 0.2203], ["Ga", 0.3333, 0.1667, 0.2203], ["Ga", 0.5, 0.5, 0.2203], ["Ga", 0.6667, 0.8333, 0.2203], ["Ga", 0.5, 0.0, 0.2203], ["Ga", 0.6667, 0.3333, 0.2203], ["Ga", 0.8333, 0.6667, 0.2203], ["Ga", 0.8333, 0.1667, 0.2203], ["N", 0.1667, 0.6667, 0.2339], ["N", 0.3333, 1.0, 0.2339], ["N", 0.1667, 0.1667, 0.2339], ["N", 0.3333, 0.5, 0.2339], ["N", 0.5, 0.8333, 0.2339], ["N", 0.5, 0.3333, 0.2339], ["N", 0.6667, 0.6667, 0.2339], ["N", 0.8333, 1.0, 0.2339], ["N", 0.6667, 0.1667, 0.2339], ["N", 0.8333, 0.5, 0.2339], ["N", 0.0, 0.8333, 0.2339], ["N", 1.0, 0.3333, 0.2339], ["H", 0.3333, 1.0, 0.2555], ["H", 0.1667, 0.1667, 0.2555], ["H", 0.3333, 0.5, 0.2555], ["H", 0.5, 0.8333, 0.2555], ["H", 0.6667, 0.6667, 0.2555], ["H", 0.6667, 0.1667, 0.2555], ["H", 0.8333, 0.5, 0.2555], ["H", 0.0, 0.8333, 0.2555], ["H", 1.0, 0.3333, 0.2555], ["O", 0.637, 0.0722, 0.6664], ["O", 0.7515, 0.8493, 0.7767], ["O", 0.6086, 0.6314, 0.7452], ["O", 0.5008, 0.9286, 0.9656], ["Si", 0.9951, 0.4772, 0.9292], ["O", 0.9993, 0.8322, 0.6811], ["O", 0.4553, 0.0966, 0.9356], ["O", 0.2941, 0.4794, 0.8294], ["O", 0.9214, 0.0783, 0.7275], ["O", 0.1837, 0.394, 0.8804], ["O", 0.5708, 0.8853, 0.8628], ["Si", 0.6334, 0.1329, 0.7929], ["Si", 0.2127, 0.5328, 0.8081], ["O", 0.4495, 0.8713, 0.9129], ["Si", 0.4037, 0.0671, 0.707], ["O", 0.0852, 0.1289, 0.6794], ["Mg", 0.5869, 0.4808, 0.8436], ["Si", 0.9238, 0.3839, 0.6894], ["O", 0.5456, 0.3714, 0.8117], ["Si", 0.5545, 0.2649, 0.9304], ["O", 0.6372, 0.8736, 0.7288], ["Si", 0.491, 0.6118, 0.6627], ["O", 0.762, 0.6372, 0.8488], ["O", 0.9914, 0.7048, 0.7307], ["Si", 0.3178, 0.3284, 0.937], ["O", 0.2762, 0.7373, 0.6653], ["O", 0.6419, 0.0332, 0.769], ["O", 0.0607, 0.4999, 0.6733], ["O", 0.3415, 0.1176, 0.8276], ["O", 0.9797, 0.0831, 0.7831], ["O", 0.5348, 0.5564, 0.6904], ["O", 0.8614, 0.6876, 0.6339], ["O", 0.0881, 0.2441, 0.6299], ["O", 0.9756, 0.2944, 0.7603], ["O", 0.3136, 0.3102, 0.972], ["O", 0.2405, 0.684, 0.814], ["O", 0.3141, 0.1067, 0.7281], ["Si", 0.6927, 0.7017, 0.9499], ["Si", 0.2613, 0.5217, 0.9025], ["O", 0.003, 0.8357, 0.9159], ["O", 0.1585, 0.1961, 0.8448], ["Si", 0.3058, 0.6286, 0.7501], ["O", 0.7871, 0.0023, 0.8254], ["O", 0.7869, 0.5897, 0.6925], ["Mg", 0.2081, 0.8097, 0.8326], ["O", 0.2595, 0.0754, 0.8818], ["O", 0.8874, 0.886, 0.8719], ["O", 0.5251, 0.2029, 0.6907], ["O", 0.5489, 0.5534, 0.6369], ["Si", 0.2862, 0.1664, 0.8548], ["Si", 0.8989, 0.7846, 0.8468], ["O", 0.3243, 0.4734, 0.9285], ["O", 0.5636, 0.5577, 0.9604], ["O", 0.4367, 0.374, 0.7321], ["O", 0.0022, 0.4524, 0.9624], ["Si", 0.4257, 0.8133, 0.8806], ["Si", 0.5406, 0.9239, 0.745], ["Si", 0.9934, 0.8253, 0.6475], ["Si", 0.2482, 0.3608, 0.8528], ["Si", 0.6828, 0.0259, 0.8461], ["Mg", 0.1658, 0.8814, 0.8863], ["Si", 0.9382, 0.3736, 0.7848], ["O", 0.4166, 0.9532, 0.6318], ["O", 0.0465, 0.9949, 0.9649], ["O", 0.6989, 0.8352, 0.9643], ["Mg", 0.6923, 0.5024, 0.6592], ["O", 0.3007, 0.9678, 0.682], ["O", 0.0479, 0.7927, 0.8528], ["O", 0.7806, 0.3532, 0.6743], ["O", 0.1736, 0.6301, 0.7368], ["Si", 0.2045, 0.5752, 0.6567], ["O", 0.1431, 0.8366, 0.6355], ["O", 0.3028, 0.8356, 0.8688], ["O", 0.2667, 0.5234, 0.7766], ["O", 0.0076, 0.9725, 0.6336], ["O", 0.5985, 0.2909, 0.6385], ["Si", 0.7161, 0.7985, 0.744], ["Si", 0.8584, 0.9523, 0.8008], ["Si", 0.0118, 0.1728, 0.7542], ["O", 0.3188, 0.219, 0.7789], ["O", 0.7314, 0.7359, 0.9166], ["Si", 0.3102, 0.2327, 0.7452], ["O", 0.5569, 0.7812, 0.663], ["Si", 0.4868, 0.532, 0.7236], ["O", 0.8393, 0.696, 0.9617], ["O", 0.383, 0.6504, 0.8851], ["O", 0.9329, 0.5823, 0.9252], ["O", 0.1679, 0.2374, 0.7418], ["Si", 0.8768, 0.8705, 0.9052], ["O", 0.4164, 0.7865, 0.76], ["O", 0.8095, 0.9784, 0.6768], ["O", 0.9878, 0.1929, 0.9678], ["O", 0.5947, 0.0663, 0.8246], ["O", 0.3899, 0.3462, 0.861], ["O", 0.8427, 0.8181, 0.7242], ["Si", 0.433, 0.2239, 0.8009], ["O", 0.7028, 0.9651, 0.6253], ["Si", 0.1277, 0.1406, 0.6461], ["O", 0.9066, 0.3347, 0.9112], ["Si", 0.6724, 0.9483, 0.6588], ["O", 0.4488, 0.3225, 0.9239], ["Si", 0.9388, 0.1051, 0.6936], ["O", 0.922, 0.8693, 0.8172], ["O", 0.6492, 0.3325, 0.9585], ["Si", 0.8976, 0.7278, 0.707], ["O", 0.6883, 0.0935, 0.9255], ["O", 0.8467, 0.3236, 0.6199], ["O", 0.5033, 0.1488, 0.7832], ["O", 0.9315, 0.2444, 0.6891], ["O", 0.4755, 0.9908, 0.7237], ["Si", 0.5248, 0.996, 0.9349], ["Si", 0.0096, 0.5752, 0.7399], ["O", 0.7573, 0.149, 0.8705], ["Si", 0.9791, 0.7262, 0.942], ["O", 0.1651, 0.2038, 0.9276], ["Si", 0.753, 0.2147, 0.901], ["O", 0.047, 0.4121, 0.8108], ["O", 0.6507, 0.2839, 0.9023], ["O", 0.9203, 0.4403, 0.7202], ["O", 0.7806, 0.2757, 0.7955], ["O", 0.2755, 0.1599, 0.636], ["O", 0.171, 0.5513, 0.6231], ["O", 0.3222, 0.5315, 0.6619], ["O", 0.3648, 0.5718, 0.7252], ["O", 0.958, 0.5191, 0.7719], ["Si", 0.2937, 0.8819, 0.6542], ["O", 0.9067, 0.0124, 0.921], ["Si", 0.6327, 0.2179, 0.6656], ["Si", 0.0237, 0.1013, 0.9449], ["O", 0.1121, 0.7737, 0.9617], ["O", 0.151, 0.5613, 0.9156]]}, "definitions": "The barrier for holes is the channel's valence edge less the insulator's, and that for electrons is the insulator's conduction edge less the channel's. By our own rule, the glass's valence edge passes over one filled level for every 20 anions, which in oxides usually puts it 0.2 to 0.7 eV under the highest, and with nitrogen can put it further. Its conduction edge passes over up to as many empty levels that are spread over fewer than ten atoms.", "run_times": ["r²SCAN and HSE06 on the channel's crystal (4 atoms): 11 s on 16 vCPUs (Intel Xeon).", "melt, quench and vibrations of the glass with PET-MAD, 6 runs (116 atoms): 1,085 to 1,237 s each on 4 vCPUs (Intel Xeon).", "r²SCAN relaxation of the glass in the DFT code, 6 runs (116 atoms): 180 to 485 s each on 16 vCPUs (AMD EPYC, Intel Xeon).", "levels of the glass in the DFT code, once with HSE06 and twice with dielectric-dependent PBE0, 6 runs (116 atoms): 208 to 313 s each on 16 vCPUs (AMD EPYC).", "melt and quench of the insulator on the channel with PET-MAD, 10 runs (299 atoms): 1,183 to 1,968 s each on 16 vCPUs (AMD EPYC).", "r²SCAN relaxation of the stack in the DFT code, 10 runs (389 atoms): 320 to 684 s each on 16 vCPUs (AMD EPYC)."]}